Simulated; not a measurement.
{"formula": "YbCrSb3", "space_group": "Pbcm", "property": "magnetic ground state among collinear orders", "method": {"name": "r²SCAN", "program": "dft", "known_error": "On metals of V to Ni other than oxides and halides in our tests, it told rightly whether a magnet has a net moment or is an antiferromagnet in 82 of 96, made strong magnets' net moments 14% too large on average, and gave moments to 13 of 22 that have no magnetic order. Its competing phases and elements may have used any of our builds. Put on one zero, their energies agreed within 0.13 meV per atom in nine of ten, but about one magnetic run in fifty ended in another state."}, "notes": ["The moments are spins alone, and a site's is that within a sphere whose radius is about 0.4 of its atom's shortest bond.", "The values with spin–orbit coupling rest on a further run, with no atom moved and the spins started along c. All the others leave it out.", "r²SCAN binds trivalent Yb too weakly, by about 0.6 eV for each Yb atom beyond its usual error, and divalent YbCl₂ by 0.4, in our tests against measurement. r²SCAN puts the magnetic metals Cr, Fe and Co too low in energy beside many of their compounds, so one that has been made can seem unstable, most of all where that element is among its competing phases.", "Plain r²SCAN's moments in the antiferromagnetic metals that we tested were about right where the measured ones are large, but 1 to 2 μB too high where those are about 2 μB or less. Plain r²SCAN also gives moments, small or large, to many metals that have no magnetic order."], "caution": "Some of these results are doubtful; see the notes after them.", "structure": {"cell": {"a": 12.962, "b": 6.17, "c": 6.1}, "sites": [["Yb", "4d", 0.1863, 0.005, 0.25], ["Cr", "4c", 0.5971, 0.25, 0], ["Sb", "4c", 0.9967, 0.25, 0], ["Sb", "4d", 0.2739, 0.4883, 0.25], ["Sb", "4d", 0.4306, 0.1188, 0.25]], "relaxed_in": "r²SCAN", "starting_structure": "a measured one from the Crystallography Open Database"}, "values": {"magnetic_order": "antiferromagnetic", "kind_of_order_is_decided_in_this_method": true, "net_moment_μB_per_formula_unit": 0.0, "site_moments_μB": {"Cr": [3.2, -3.2]}, "with_spin_orbit": {"sizes_of_spin_moments_μB": {"Cr": 3.21}}, "without_it_on_the_same_k_points": {"sizes_of_spin_moments_μB": {"Cr": 3.2}}, "list_of_orders": [{"order": "the ground state's order (spins opposed in all of the Cr–Cr pairs at 3.11 Å, none at 3.94 Å and all at 10.86 Å)", "energy_meV_per_magnetic_atom": -44}, {"order": "spins opposed in all of the Cr–Cr pairs at 3.11 Å, none at 3.94 Å and none at 10.86 Å", "energy_meV_per_magnetic_atom": -44}, {"order": "spins opposed in half of the Cr–Cr pairs at 3.11 Å, none at 3.94 Å and none at 10.86 Å", "energy_meV_per_magnetic_atom": -27}, {"order": "spins opposed in half of the Cr–Cr pairs at 3.11 Å, none at 3.94 Å and all at 10.86 Å", "energy_meV_per_magnetic_atom": -25}, {"order": "parallel spins", "energy_meV_per_magnetic_atom": 0}]}, "ground_state": {"method": "r²SCAN", "program": "dft", "energy_above_hull_meV_per_atom": 22}, "notes_on_the_results": {"notes": ["By their coarse meshes of k-points, the list's energies can be several meV off.", "Spins are opposed in all of the Cr–Cr pairs at 3.05 Å and in none at 3.98 Å. The spins form alternating (102) layers, 3.0 Å apart.", "This is the lowest state found from 16 collinear starts. The list's distances and energies, per Cr, are from rougher runs with fewer k-points, on the structure relaxed from parallel spins. With the two compared states relaxed and with the full k-points, this state lies 68 meV per Cr below parallel spins. The list leaves out further states, from −1.9 up.", "r²SCAN puts ytterbium's filled 4f states too high, which often closes a gap. In that functional the crystal's electrons nearly fill whole bands, so the real one may well be a semiconductor.", "Spin–orbit coupling takes the ground state's density of states at the Fermi level from 0.44 to 0.96 per eV per atom. So large a change may come from a sharp peak, and is then unreliable."]}}